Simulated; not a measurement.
{"formula": "Sc5Ge3", "space_group": "P6_3/mcm", "property": "a calculation that gave no result", "of": {"calculation": "a search for hops in a learned potential", "settings": {"ion": "Sc", "by": "vacancy"}}, "method": {"name": "a search for hops in a learned potential, for the crystal as relaxed in r²SCAN", "program": "UPET 0.3.1, and the DFT code"}, "structure": {"cell": {"a": 7.936, "c": 5.902}, "sites": [["Sc", "4d", "1/3", "2/3", 0], ["Sc", "6g", 0.2412, 0, 0.25], ["Ge", "6g", 0.607, 0, 0.25]], "relaxed_in": "r²SCAN", "starting_structure": "a calculated one from the Materials Project"}, "ground_state": {"method": "r²SCAN", "program": "dft", "energy_above_hull_meV_per_atom": 0, "magnetic_order": "none"}, "notes_on_the_results": {"notes": ["No barrier is given for Sc by vacancies in all three directions, since the lowest path that was found between Sc's own sites needs a hop of 3.41 Å, while Ge's lie 2.72 Å from them, so that a cycle of jumps through those, which isn't tried, may be lower. So DFT had no sound path to calculate. The search ran in the learned potential PET-MAD, in a supercell of 48 atoms that repeats every 9.9 Å, with the crystal's lattice held. The vacancy and its saddles were then relaxed again in a cell of 192 atoms (16.9 Å), whose energies are given. The vacancy is lowest at Sc1. It is 0.42 eV higher at Sc2. Energies are counted from the vacancy's lowest form. The vacancy's lowest hops are one from Sc1 to Sc1, of 2.95 Å along c, with its saddle at 1.17 eV; one from Sc2 to Sc2, of 3.32 Å along ⟨1 −1 0⟩, at 1.65 eV; one from Sc1 to Sc2, of 3.41 Å, at 1.84 eV; one from Sc2 to Sc2, of 3.52 Å along ⟨102⟩, at 1.94 eV. Of 6 candidate hops, 4 were followed to a saddle. As the potential relaxes them, without DFT, the hops that it followed to a saddle cross the crystal in all three directions at 1.84 eV, which fails a check and may be far off. That figure doesn't count as a value. Every barrier, place, length and energy here, but the perfect crystal's, comes from structures that the learned potential relaxed and DFT didn't. In the supercell the potential has 1.23 eV for the saddle that limits its own easiest path, and on the same structures, with no atom moved, a second potential, PET-OMat, has 1.39 eV."]}, "run_times": {"this_calculation": ["The learned potential PET-MAD, relaxations and nudged elastic bands for a vacancy's hops, then single points of the smaller cell in PET-OMat (47 atoms, at least 4 paths, minima and saddles relaxed again with 191 atoms): 2.1 min on 16 vCPUs (AMD EPYC)."]}}